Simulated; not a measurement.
{"formula": "RhPd2Pt6", "space_group": "C2/m", "property": "Bader charges", "method": {"name": "r²SCAN, with Bader's analysis of the density", "program": "our DFT code", "known_error": "In our tests on over 100 crystals, our DFT code's and VASP's mean charges of an element differed by 0.01 e in the median, and by about 0.3 e at most, in perchlorates, where our DFT code's match a calculation with all the electrons."}, "notes": ["A Bader charge is not an oxidation state: in a salt it's usually smaller, and in an alloy it also counts how the atoms share the space.", "Our own script averages the atoms' charges, and gives any maximum of the density on a bond between two like atoms of a non-metal or metalloid to those atoms.", "Electrons between the atoms, as in an electride, count as an atom's unless the density has a maximum there.", "The values leave out spin–orbit coupling."], "structure": {"cell": {"a": 7.199, "b": 4.734, "c": 8.194, "beta": 101.23}, "sites": [["Rh", "2a", 0, 0, 0], ["Pd", "4i", 0.334, 0, 0.556], ["Pt", "4i", 0.0034, 0, 0.6682], ["Pt", "4i", 0.3281, 0, 0.221], ["Pt", "4i", 0.3355, 0, 0.8898]], "relaxed_in": "r²SCAN", "starting_structure": "a calculated one from the Alexandria database"}, "values": {"mean_charges_e": {"Rh": 0.27, "Pd": 0.12, "Pt": -0.08}, "mean_basin_volumes_Å3": {"Rh": 13.6, "Pd": 14.1, "Pt": 15.9}}, "ground_state": {"method": "r²SCAN", "program": "our DFT code", "energy_above_hull_meV_per_atom": 51, "magnetic_order": "none"}, "run_times": {"this_property": ["Our DFT code, r²SCAN single point with Bader charges (9 atoms, 675 k-points): 23 s on 16 vCPUs (Intel Xeon)."]}}